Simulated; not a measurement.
{"formula": "NbVAl", "space_group": "Imma", "property": "Bader charges", "method": {"name": "r²SCAN, with Bader's analysis of the density", "program": "our DFT code", "known_error": "In our tests on over 100 crystals, our DFT code's and VASP's mean charges of an element differed by 0.01 e in the median, and by about 0.3 e at most, in perchlorates, where our DFT code's match a calculation with all the electrons."}, "notes": ["A Bader charge is not an oxidation state: in a salt it's usually smaller, and in an alloy it also counts how the atoms share the space.", "Our own script averages the atoms' charges, and gives any maximum of the density on a bond between two like atoms of a non-metal or metalloid to those atoms.", "Electrons between the atoms, as in an electride, count as an atom's unless the density has a maximum there."], "caution": "The crystal's structure or ground state is in some doubt; see the notes after the results.", "values": {"mean_charges_e": {"Nb": 0.37, "V": -0.17, "Al": -0.2}, "mean_basin_volumes_Å3": {"Nb": 18.0, "V": 14.6, "Al": 14.4}}, "structure": {"cell": {"a": 4.91, "b": 5.168, "c": 7.401}, "sites": [["Nb", "4e", 0, 0.25, 0.6307], ["V", "4c", 0.25, 0.25, 0.25], ["Al", "4a", 0, 0, 0]], "relaxed_in": "r²SCAN", "starting_structure": "a calculated one from the Alexandria database"}, "ground_state": {"method": "r²SCAN", "program": "our DFT code", "energy_above_hull_meV_per_atom": 107, "magnetic_order": "antiferromagnetic"}, "notes_on_the_results": {"notes": ["The remaining notes are on the crystal's structure and ground state.", "Only some starts reach its moments, and DFT often gives such a metal moments that the real one lacks, so this one's may not be real."]}, "run_times": {"this_property": ["Our DFT code, r²SCAN single point with Bader charges (12 atoms, 500 k-points, spin-polarised): 50 s on 16 vCPUs (AMD EPYC)."]}}